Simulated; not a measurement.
{"formula": "Ca2AsBr", "space_group": "C2/c", "property": "refractive index and optical absorption", "method": {"name": "r²SCAN+rVV10 by independent particles, moved to HSE06's gap, without excitons, local fields, phonons or spin–orbit coupling", "program": "dft", "known_error": "In our tests on 54 crystals with direct gaps over 1.2 eV, it missed the refractive index measured below the gap by 3% on average, while Abbe numbers were about a quarter too high, and absorption near the edge was often only half the measured."}, "notes": ["The onsets share the error of HSE06's gap. In our tests on 150 semiconductors to which it gave 1 to 4 eV, HSE06 missed the measured gap by 0.3 eV on average, and was up to about 1 eV too narrow in ionic ones.", "The remaining notes are on the crystal's structure and ground state.", "The gap in r²SCAN+rVV10 is typically 20 to 30% too narrow, by our tests."], "values": {"refractive_index_at_long_wavelengths": 2.39, "electronic_permittivity": 5.7, "refractive_index_at_589_nm": 2.67, "refractive_index_at_589_nm_by_polarisation": {"at 17° from a": 2.6, "along b": 2.66, "at 17° from c": 2.75}, "birefringence_at_long_wavelengths": 0.043, "birefringence_at_589_nm": 0.15, "abbe_number": null, "onset_of_direct_absorption_at_1_per_μm_eV": 2.35, "onset_above_band_gap_eV": 0.26, "onset_of_direct_absorption_at_10_per_μm_eV": 2.74, "direct_absorption_at_589_nm_per_μm": 0, "efficiency_of_an_ideal_solar_cell_0.5_μm_thick_by_direct_absorption_percent": 13.4}, "structure": {"cell": {"a": 8.496, "b": 16.811, "c": 7.428, "beta": 124.27}, "sites": [["Ca", "8f", 0.2055, 0.0632, 0.2176], ["Ca", "8f", 0.2331, 0.1882, 0.7175], ["As", "4e", 0, 0.194, 0.25], ["As", "4e", 0, 0.9316, 0.25], ["Br", "4e", 0, 0.4442, 0.25], ["Br", "4e", 0, 0.6801, 0.25]], "relaxed_in": "r²SCAN+rVV10", "starting_structure": "a guess, made by putting other elements into another crystal's structure, and relaxing or resizing it with learned potentials"}, "ground_state": {"method": "r²SCAN+rVV10", "program": "dft", "energy_above_hull_meV_per_atom": 0, "magnetic_order": "none"}, "notes_on_the_results": {"notes": ["Every transition is moved up by 0.42 eV, which makes the least direct gap 2.09 eV, as in HSE06. That is also its band gap.", "The transition across r²SCAN+rVV10's least direct gap, at Γ, is forbidden or nearly so: its Kane energy 2|p|²/m is under 0.01 eV. The first transition at that point whose mean Kane energy is 1 eV or more lies 0.56 eV higher.", "Some polarisation reaches 1 per μm at 2.33 eV, and at 2.53 eV all of them do, a spread of 0.20 eV. The first polarisation lies at 22° from c and the last at 13° from a, 90° apart.", "Up to 9 eV, the mean ε₂, smoothed by 0.1 eV, has peaks of 6.5 at 3.8 eV, 6.0 at 4.9 eV and 5.6 at 6.6 eV.", "The mean index rises by 0.3644 from 656 to 486 nm, for an Abbe number of 4.6, which doesn't count, since the crystal absorbs at or near those wavelengths.", "Sunlight (AM1.5G) offers 12.6 mA/cm² above the band gap of 2.09 eV, of which a film 500 nm thick on a mirror, with no reflection at its front, absorbs 8.2. With only the radiative loss of a perfect absorber with that gap, a film's efficiency would be 13.4%."]}, "run_times": {"this_property": ["HSE06 single point with band energies (16 atoms, 3×3×3 k-mesh, bands at 6 k-points): 42 s on 16 vCPUs (Intel Xeon).", "r²SCAN+rVV10 single point with independent-particle optics (16 atoms, 40 k-points, 203 bands, k·p interpolation between the k-points): 2.9 min on 4 vCPUs (Intel Xeon).", "r²SCAN+rVV10 single point with independent-particle optics (16 atoms, 40 k-points, 1 k-point for the optics, 70 empty bands): 69 s on 4 vCPUs (Intel Xeon).", "Together these used 28 vCPU-minutes."]}}